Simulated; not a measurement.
{"formula": "C22H25NO5S", "space_group": "P1", "property": "spin–orbit splittings at the band edges", "method": {"name": "r²SCAN with spin–orbit coupling", "program": "dft", "known_error": "In our tests on 11 semiconductors with no atom heavier than tellurium, r²SCAN's split-off energies were typically 5% under the measured ones (in Carrier and Wei, arXiv:cond-mat/0403409), while its gaps are usually too narrow, and its spin splittings have had only one test against measurement (Sakano et al., arXiv:1205.3005)."}, "notes": ["The bands, and so the gap, were made self-consistent with spin–orbit coupling, with no atom moved.", "Coordinates of k are in the reciprocal axes of the conventional cell.", "The remaining notes are on the crystal's structure and ground state.", "In a crystal of molecules, the gap in r²SCAN+rVV10 was typically 35 to 45% narrower than by G₀W₀ in our tests."], "structure": {"cell": {"a": 5.476, "b": 8.818, "c": 10.635, "alpha": 78.99, "beta": 78.48, "gamma": 89.16}, "sites": [["C", "1a", 0, 0, 0], ["C", "1a", 0.0217, 0.439, 0.3928], ["C", "1a", 0.0326, 0.5376, 0.2731], ["C", "1a", 0.0343, 0.0469, 0.2133], ["C", "1a", 0.1679, 0.8354, 0.4744], ["C", "1a", 0.2127, 0.9101, -0.0012], ["C", "1a", 0.2141, 0.6436, 0.6735], ["C", "1a", 0.243, 0.9549, 0.2116], ["C", "1a", 0.245, 0.8147, 0.6073], ["C", "1a", 0.334, 0.8877, 0.1034], ["C", "1a", 0.2925, 0.3628, 0.8923], ["C", "1a", 0.4196, 0.5395, 0.6178], ["C", "1a", 0.4204, 0.5193, 0.8333], ["C", "1a", 0.5216, 0.0265, 0.6095], ["C", "1a", 0.5729, 0.5735, 0.9202], ["C", "1a", 0.6491, 0.3179, 0.3685], ["C", "1a", 0.6622, 0.4145, 0.2476], ["C", "1a", 0.823, 0.2282, 0.574], ["C", "1a", 0.8301, 0.3288, 0.4423], ["C", "1a", 0.8535, 0.5255, 0.1995], ["C", "1a", 0.8723, 0.0238, 0.8859], ["C", "1a", 0.9144, 0.0682, 0.1082], ["H", "1a", 0.0288, 0.6039, 0.6681], ["H", "1a", 0.1653, 0.4474, 0.4482], ["H", "1a", 0.1095, 0.8799, 0.6651], ["H", "1a", 0.1811, 0.6241, 0.2376], ["H", "1a", 0.1865, 0.3259, 0.8264], ["H", "1a", 0.1648, 0.37, 0.9839], ["H", "1a", 0.2819, 0.8566, 0.9152], ["H", "1a", 0.3424, 0.4278, 0.6117], ["H", "1a", 0.4994, 0.8182, 0.1021], ["H", "1a", 0.4289, 0.2749, 0.9131], ["H", "1a", 0.4527, 0.5847, 1.0128], ["H", "1a", 0.5299, 0.5908, 0.5219], ["H", "1a", 0.4976, 0.2334, 0.4047], ["H", "1a", 0.5203, 0.4031, 0.1918], ["H", "1a", 0.6445, 0.822, 0.5638], ["H", "1a", 0.6622, 0.6848, 0.8719], ["H", "1a", 0.6872, 0.2681, 0.65], ["H", "1a", 0.7145, 0.0999, 0.8992], ["H", "1a", 0.717, 0.4905, 0.9392], ["H", "1a", 0.7516, 0.1402, 0.1101], ["H", "1a", 0.8017, 0.9139, 0.8722], ["H", "1a", 0.8645, 0.6018, 0.1054], ["H", "1a", 1.0065, 0.2261, 0.5988], ["H", "1a", 1.0035, 0.072, 0.7961], ["H", "1a", 0.9649, 0.1007, 0.2966], ["O", "1a", 0.2359, 0.6314, 0.8061], ["O", "1a", 0.3551, 0.1123, 0.6435], ["O", "1a", 0.5789, 0.5195, 0.7097], ["O", "1a", 0.7652, 0.0684, 0.5751], ["O", "1a", 0.967, 0.7903, 0.4634], ["N", "1a", 0.4895, 0.8768, 0.601], ["S", "1a", 0.4023, 0.9293, 0.343]], "relaxed_in": "r²SCAN+rVV10", "starting_structure": "a measured one from the Crystallography Open Database"}, "values": {"r²SCAN_gap_without_the_coupling_eV": 3.83, "r²SCAN_gap_with_the_coupling_eV": 3.83, "valence_top_at": "zone-boundary point k = (0.5, −0.5, 0)", "conduction_bottom_at": "zone-boundary point k = (0.5, −0.5, 0)", "valence_spin_splitting_meV": 0, "valence_spin_splitting_coefficient_α_eV_Å": "under 0.05", "conduction_spin_splitting_meV": 0, "conduction_spin_splitting_coefficient_α_eV_Å": "under 0.05"}, "ground_state": {"method": "r²SCAN+rVV10", "program": "dft", "energy_above_hull_meV_per_atom": 178, "magnetic_order": "none"}, "notes_on_the_results": {"notes": ["Without the coupling, neither edge is a threefold level that lies clear of the other bands, so no split-off energy is given.", "Spins at the valence edge: the band's two branches lie within 1 meV of each other. Near the zone-boundary point k = (0.5, −0.5, 0) they have no splitting that is linear in k, or one with a coefficient under 0.05 eV Å.", "Spins at the conduction edge: the band's two branches lie within 1 meV of each other. Near the zone-boundary point k = (0.5, −0.5, 0) they have no splitting that is linear in k, or one with a coefficient under 0.05 eV Å.", "The remaining notes are on the crystal's structure and ground state.", "Its volume ends 6% smaller than in the measured structure from which it began. The calculation leaves out thermal and zero-point expansion."]}, "run_times": {"this_property": ["r²SCAN single point, 2 runs (54 atoms): 13 s (24 k-points) and 22 s (84 k-points) on 16 vCPUs.", "r²SCAN single point with band energies, 2 runs (54 atoms, 24 k-points): 17 s (bands at 32 k-points) and 30 s (bands at 110 k-points) on 16 vCPUs (AMD EPYC).", "r²SCAN+SOC single point with band energies (54 atoms, 24 k-points, with a search for the band edges over many further k-points): 94 s on 16 vCPUs (AMD EPYC).", "Together these used 47 vCPU-minutes."]}}